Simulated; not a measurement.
{"formula": "Cs2AgBiCl6", "space_group": "Fm-3m", "property": "relaxed structure and ground state", "method": {"name": "HSEsol", "program": "dft", "in_general": "The crystal is relaxed with density functional theory in a plane-wave PAW code, using HSEsol, a hybrid of PBEsol with a quarter of exact exchange at short range, with spin. DFT starts from a learned potential's guess (PET-MAD or PET-OMat) where that lies near the starting structure, and from the starting structure too where the guess goes far. A few collinear magnetic orders are tried wherever a moment survives, and the relaxation keeps the starting symmetry unless such an order lowers it. All this is at 0 K, for perfectly ordered crystals, without zero-point energy, spin–orbit coupling, a Hubbard U or long-range dispersion forces. Here r²SCAN relaxes each crystal first and searches its magnetic orders. HSEsol then relaxes it again on a coarser k-mesh, and its energy is corrected to the usual mesh by the change that r²SCAN shows between the two. In HSE06, where we tested it, that leaves an error of about 2 meV per atom in an insulator, and up to 20 in a metal. Where both functionals give a crystal no moments and a gap of over 0.15 eV, and r²SCAN shows that the coarser mesh displaces its structure, that is corrected in the same way.", "caveats": ["Spin–orbit coupling, which is left out, may narrow this gap. In our tests on 266 insulators with bismuth, pooled over methods from PBE and r²SCAN to hybrids and G₀W₀, it took 0.45 eV off the gap in the median, and up to 1.7.", "HSEsol keeps HSE06's screening length, which HSE06's authors chose partly by its agreement with 13 solids' measured band gaps, and this crystal may have been among them."]}, "structure": {"cell": {"a": 10.702}, "sites": [["Cs", "8c", 0.25, 0.25, 0.25], ["Ag", "4a", 0, 0, 0], ["Bi", "4b", 0.5, 0.5, 0.5], ["Cl", "24e", 0.2497, 0, 0]], "relaxed_in": "HSEsol", "starting_structure": "a measured one from the Crystallography Open Database", "before_relaxation": {"space_group": "Fm-3m", "cell": {"a": 10.793}, "sites": [["Cs", "8c", 0.25, 0.25, 0.25], ["Ag", "4a", 0, 0, 0], ["Bi", "4b", 0.5, 0.5, 0.5], ["Cl", "24e", 0.2522, 0, 0]]}}, "values": {"volume_Å3_per_atom": 30.65, "density_g_per_cm3": 4.31, "formation_energy_eV_per_atom": -1.464, "band_gap_eV": 2.67, "least_direct_gap_eV": 3.78, "magnetic_order": "none"}, "measured": ["Measured at an unlisted temperature: a = 10.793 Å (Gao et al., RSC Advances, 2024; COD 7249637). The relaxed volume is 2.5% smaller. In the measured cell, the relaxed fractional coordinates put every atom within 0.03 Å of its measured place."], "notes_on_the_results": {"notes": ["Relaxed Cs₂AgBiCl₆: space group Fm-3m, 10 atoms in the primitive cell, 30.65 Å³ per atom, 4.31 g/cm³", "Neighbours: Cs has 12 Cl at 3.78 Å [CsCl₁₂ cuboctahedron]. Ag has 6 Cl at 2.67 Å [AgCl₆ octahedron]. Bi has 6 Cl at 2.68 Å [BiCl₆ octahedron]. Cl has 1 Ag at 2.67 Å, 1 Bi at 2.68 Å (Ag–Cl–Bi 180°) and 4 Cs at 3.78 Å.", "Formation energy: −1.464 eV per atom, from bcc Cs (space group Im-3m), fcc Ag (space group Fm-3m), rhombohedral Bi (space group R-3m) and Cl₂ molecules.", "Magnetism: no moments.", "r²SCAN had relaxed the crystal to 31.65 Å³ per atom.", "Band gap (HSEsol): 2.67 eV, indirect, from X to L. The least direct gap is 3.78 eV, at a point near k = (0.78, 0.44, 0.22). Spin–orbit coupling, which is left out, may narrow this gap. In our tests on 266 insulators with bismuth, pooled over methods from PBE and r²SCAN to hybrids and G₀W₀, it took 0.45 eV off the gap in the median, and up to 1.7. On this structure r²SCAN's gap is 2.18 eV, and its least direct gap is 3.22 eV. Here k is in the reciprocal axes of the conventional cell."]}, "run_times": {"this_calculation": ["r²SCAN single point, 4 runs (10 atoms): from 2 s (16 k-points) to 8 s (3×3×3 k-mesh, spin-polarised) on 4 vCPUs, summing to 20 s.", "r²SCAN relaxation (10 atoms, 3×3×3 k-mesh, 3 steps): 9 s on 4 vCPUs (Intel Xeon).", "HSEsol relaxation (10 atoms, 16 k-points, 4 steps): 33 s on 16 vCPUs (AMD EPYC).", "r²SCAN single point with band energies, 2 runs (10 atoms, 3×3×3 k-mesh): 5 s (bands at 22 k-points) and 5 s (bands at 14 k-points) on 4 vCPUs (AMD EPYC).", "HSEsol single point with band energies (10 atoms, 3×3×3 k-mesh, bands at 3 k-points): 41 s on 16 vCPUs (Intel Xeon).", "Together these used 22 vCPU-minutes."]}}